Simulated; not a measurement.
{"material": "amorphous Si₆₃Y₂₅Al₁₂ oxide", "nominal_atomic_percent": {"Al": 4.26, "O": 64.48, "Si": 22.38, "Y": 8.88}, "how_its_cells_were_made": "The learned potential PET-MAD-S 1.6 cooled 6 melts of about 100 atoms (starting temperature 3900 to 4200 K) at 85 to 92 K/ps, with its pressure corrected to DFT's, to 45% of their starting temperature, and then to 300 K in a few ps. VASP, in r²SCAN+rVV10 without spin, then relaxed each glass's atoms and volume at 0 K. Springs kept the hot anions from pairing. So fast a quench leaves more disorder than a real glass has, and the composition may really crystallise or unmix.", "cell": "Number 6 of 6. One cell's values scatter about the glass's.", "atoms_in_the_cell": {"Al": 3, "O": 64, "Si": 23, "Y": 9}, "structure": {"method": "A learned potential's quench, last relaxed in r²SCAN+rVV10 by our DFT code.", "cubic_cell_side_angstrom": 11.204, "positions_angstrom": {"Al": [[6.0, 8.44, 8.87], [10.36, 2.35, 8.14], [3.55, 7.79, 6.85]], "O": [[8.77, 1.75, 7.59], [2.21, 6.71, 6.56], [9.61, 3.95, 0.32], [3.18, 5.6, 10.08], [4.31, 0.32, 0.13], [1.86, 6.98, 0.78], [7.08, 4.44, 0.38], [8.54, 9.5, 2.17], [8.79, 4.97, 2.43], [0.27, 4.25, 3.43], [9.68, 8.23, 9.83], [6.82, 5.43, 4.68], [4.56, 7.25, 8.42], [8.88, 7.75, 4.17], [2.76, 2.44, 10.9], [0.59, 9.84, 9.24], [6.48, 8.2, 3.5], [1.21, 6.9, 3.23], [2.72, 4.31, 1.67], [6.35, 1.28, 7.6], [10.12, 10.29, 0.12], [5.64, 5.08, 9.5], [9.54, 10.52, 8.51], [4.45, 4.4, 5.05], [10.15, 4.03, 7.52], [0.63, 5.06, 10.52], [10.9, 8.28, 1.69], [9.11, 3.88, 4.8], [8.88, 1.22, 3.3], [10.78, 10.63, 2.8], [2.62, 9.12, 7.83], [2.15, 3.85, 5.67], [6.94, 8.96, 7.47], [7.68, 9.83, 4.92], [5.33, 2.69, 10.71], [3.82, 8.82, 5.45], [4.33, 6.38, 3.51], [8.88, 5.79, 9.12], [5.28, 9.79, 9.62], [10.87, 2.58, 9.74], [0.03, 5.82, 5.47], [4.55, 11.02, 6.6], [4.04, 10.73, 3.85], [2.17, 9.19, 2.34], [0.25, 8.52, 6.13], [2.54, 1.74, 2.26], [0.27, 1.64, 7.05], [2.84, 9.51, 10.52], [7.07, 7.57, 9.87], [0.56, 2.91, 0.95], [5.16, 6.79, 6.02], [4.15, 2.37, 6.58], [10.9, 6.6, 7.78], [0.11, 1.56, 4.03], [8.78, 6.54, 0.37], [8.52, 5.83, 6.53], [2.12, 10.97, 5.47], [3.83, 4.73, 7.67], [1.48, 7.43, 9.53], [7.09, 3.61, 6.59], [4.85, 9.08, 0.98], [9.96, 11.0, 5.47], [4.01, 1.24, 8.9], [7.38, 3.2, 9.23]], "Si": [[8.5, 5.04, 0.87], [4.7, 1.16, 7.46], [3.65, 10.42, 5.39], [7.91, 4.58, 5.57], [1.29, 7.9, 1.98], [4.1, 1.66, 10.48], [1.98, 8.94, 9.29], [2.23, 2.87, 1.19], [4.38, 9.93, 10.94], [4.28, 5.68, 8.9], [11.08, 3.66, 10.87], [8.56, 7.09, 10.06], [1.77, 6.23, 10.56], [0.62, 7.0, 6.45], [5.19, 5.8, 4.74], [9.69, 5.57, 7.74], [3.6, 3.85, 6.34], [7.39, 2.55, 7.78], [10.09, 0.47, 4.0], [6.33, 3.86, 10.29], [10.06, 9.69, 1.64], [10.21, 9.75, 9.75], [7.92, 8.93, 3.57]], "Y": [[0.09, 3.37, 5.55], [7.2, 7.67, 5.79], [1.9, 0.06, 3.23], [10.32, 6.23, 3.59], [4.42, 8.64, 2.98], [2.38, 5.05, 3.61], [8.1, 10.8, 6.84], [0.5, 10.55, 6.89], [9.94, 3.01, 2.6]]}}, "density": {"method": "The volume that VASP's r²SCAN+rVV10 gave after the learned potential's quench.", "known_error": "It was 4% from the measured density (root mean square) in 45 oxide glasses and dense films.", "g_per_cm3": 3.01}, "thermal_conductivity": {"method": "Calculated by the harmonic theory of Allen and Feldman, in r²SCAN+rVV10 without spin, by our plane-wave PAW DFT code. That relaxed the cell's atoms again at its volume, to 0.003 eV/Å, and found its force constants by perturbation theory, at 500 eV and Γ. They were interpolated to 4×4×4 wavevectors, with the long-ranged forces of the Born charges. A mode's diffusivity sums its couplings to the others by the heat flux, and we gave that sum's delta function a Gaussian's standard deviation of 1.4 meV, which is four spacings of the lower half of the modes. The modes have Bose–Einstein statistics, and the structure is frozen at every temperature. Anharmonicity, the long free paths of sound waves, any electrons' heat and a film's interfaces are left out.", "known_error": "It usually reads low, and it failed its check on films. For about 55 bulk oxide glasses at room temperature, it gave a median 0.8 of the measured value, and 0.65 to 1.1 for eight in ten. About a quarter of those were measured as diffusivities, which we multiplied by our own heat capacities. For 19 oxide and nitride films the median was 0.8 too, but that range was 0.5 to 1.6, and it predicted the changes between one laboratory's films no better than assuming none. In–Zn and In–Ga–Zn oxides read 0.45 to 0.75, and no oxide of Hf or Zr could be checked. Other temperatures are nearly unchecked, and the cold values can be much lower still, as Si₃N₄'s was at 100 K.", "at_300_k_w_per_m_k": 0.74, "along_x_y_and_z_at_300_k_w_per_m_k": [0.76, 0.776, 0.683], "by_temperature_w_per_m_k": {"100 K": 0.374, "150 K": 0.517, "200 K": 0.616, "250 K": 0.687, "300 K": 0.74, "400 K": 0.812, "500 K": 0.857, "600 K": 0.886}}, "dielectric_response": {"method": "Perturbation theory in r²SCAN+rVV10 by our DFT code, on a shifted 2×2×2 mesh, with the ions' part from the harmonic modes at Γ. One soft mode can dominate that part in a cell.", "known_error": "These weren't themselves checked against measurements. In 356 oxide cells both constants were a median 2% above those of a method in VASP, whose static constant erred by about 25% against measured oxides. That one was 1.6 to 1.8 times too high for five of nine films with much La or Zr, and only 0.4 to 0.6 of the four highest measured constants, those of Nb₂O₅, SrTa₂O₆, LaLuO₃ and a bismuth borate.", "electronic_dielectric_constant": 2.56, "static_dielectric_constant": 6.29, "mean_born_charges_e": {"Al": 2.77, "O": -1.78, "Si": 3.25, "Y": 3.45}}, "run_times": ["r²SCAN+rVV10 relaxation, perturbation theory with a field and Allen–Feldman sums in our DFT code (99 atoms): 436 s on 16 vCPUs (AMD EPYC)."]}